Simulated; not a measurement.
{"formula": "NiAuS2", "space_group": "R-3m", "property": "Bader charges", "method": {"name": "r²SCAN, with Bader's analysis of the density", "program": "our DFT code", "known_error": "In our tests on over 100 crystals, our DFT code's and VASP's mean charges of an element differed by 0.01 e in the median, and by about 0.3 e at most, in perchlorates, where our DFT code's match a calculation with all the electrons."}, "notes": ["A Bader charge is not an oxidation state: in a salt it's usually smaller, and in an alloy it also counts how the atoms share the space.", "Our own script averages the atoms' charges, and gives any maximum of the density on a bond between two like atoms of a non-metal or metalloid to those atoms.", "Electrons between the atoms, as in an electride, count as an atom's unless the density has a maximum there.", "The values leave out spin–orbit coupling.", "The remaining notes are on the crystal's structure and ground state.", "Without a U, r²SCAN can turn an insulating sulfide or selenide with moments into a metal, as r²SCAN did GaV₄S₈ in our tests, though most such metals had no gap in HSE06 either.", "r²SCAN can give a metal moments that are too large, or that the real one lacks, and can choose the wrong order."], "caution": "The crystal's structure or ground state is in some doubt; see the notes after the results.", "structure": {"cell": {"a": 3.41, "c": 20.977}, "sites": [["Ni", "3a", 0, 0, 0], ["Au", "3b", 0, 0, 0.5], ["S", "6c", 0, 0, 0.3904]], "relaxed_in": "r²SCAN", "starting_structure": "a calculated one from the Alexandria database"}, "values": {"mean_charges_e": {"Ni": 0.79, "Au": 0.16, "S": -0.48}, "mean_basin_volumes_Å3": {"Ni": 9.4, "Au": 24.0, "S": 18.5}}, "ground_state": {"method": "r²SCAN", "program": "our DFT code", "energy_above_hull_meV_per_atom": 0, "magnetic_order": "antiferromagnetic"}, "notes_on_the_results": {"notes": ["The remaining notes are on the crystal's structure and ground state.", "The Ni ions lie on a symmetry axis and, by a rough count from the net moment, may have their d level partly filled, and no run started from a Jahn–Teller distortion that alternates from ion to ion. So r²SCAN could have missed a gap that needs such a distortion, or an order of the orbitals or charges."]}, "run_times": {"this_property": ["Our DFT code, r²SCAN single point with Bader charges (8 atoms, 1,600 k-points, spin-polarised): 39 s on 16 vCPUs (AMD EPYC)."]}}